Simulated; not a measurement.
{"formula": "Fe6CoPt5", "space_group": "Immm", "property": "orbital make-up of the electronic states", "method": {"name": "r²SCAN, with Löwdin's projections of the states", "program": "our DFT code", "known_error": "In our tests on 61 crystals, our DFT code and VASP agreed within 0.05 eV on a centre and 1 point on a share nine times in ten, but another choice of orbitals often changes a share by 10 to 60% of itself, and typically moves a centre by 0.1 eV, or by 0.3 for an early metal's d and 0.7 for a metal's p."}, "notes": ["Our DFT code projects the states on free atoms' orbitals, made orthogonal by Löwdin's method, and our own script averages over energy, so counts and shares are approximate.", "A shell's centre is the mean energy of the middle 80% of its filled states, over all its element's atoms, and its marks are the means around their 10% and 90% points. Its count includes its share of the bonds, so a formally empty shell has one too.", "Energies are from the Fermi level, and states are counted down to −12 eV. A shell may have gaps between its marks, so its centre is a mean and needn't be a level. Weight in a distant band can pull a mark far out, and the centre too.", "Densities of states are of both spins, and are converged to about 5%, except beside narrow peaks and in dips. Those at the Fermi level are averaged over about 0.1 eV, so beside a steep edge they take in its tail.", "The rest of the states lies in shells that aren't named, such as most elements' outer s, or in no orbital, as between the atoms. Most metals' empty p shells aren't projected on, so their neighbours' counts and shares take in part of that weight.", "These states are calculated without spin–orbit coupling, which would split Pt 5d.", "The remaining notes are on the crystal's structure and ground state.", "r²SCAN puts the magnetic metals Cr, Fe and Co too low in energy beside many of their compounds, so one that has been made can seem unstable, most of all where that element is among its competing phases.", "r²SCAN can give a metal moments that are too large, or that the real one lacks, and can choose the wrong order."], "values": {"filled_shells": {"Fe 3d": {"electrons_per_atom": 6.5, "centre_eV": -3.35, "lower_mark_eV": -5.6, "upper_mark_eV": -0.8}, "Co 3d": {"electrons_per_atom": 7.8, "centre_eV": -2.33, "lower_mark_eV": -4.5, "upper_mark_eV": -0.9}, "Pt 5d": {"electrons_per_atom": 9.1, "centre_eV": -3.86, "lower_mark_eV": -6.1, "upper_mark_eV": -1.5}}, "states_at_the_fermi_level_per_eV_per_atom": 0.72, "mean_states_per_eV_per_atom_in_ranges_from_the_fermi_level": {"−1.5 to 0 eV": 0.9, "−0.3 to 0 eV": 0.78, "0 to 0.3 eV": 0.62, "0 to 1.5 eV": 0.83}, "shares_at_the_fermi_level_percent": {"Fe 3d": 66, "Pt 5d": 13, "Co 3d": 6, "the rest": 15}, "states_at_the_fermi_level_per_eV_per_atom_of_its_element": {"Fe 3d": 0.95, "Co 3d": 0.48, "Pt 5d": 0.23}}, "structure": {"cell": {"a": 3.897, "b": 7.197, "c": 11.609}, "sites": [["Fe", "4g", 0, 0.2389, 0], ["Fe", "8l", 0, 0.2579, 0.3398], ["Co", "2b", 0, 0.5, 0.5], ["Pt", "2c", 0.5, 0.5, 0], ["Pt", "4i", 0, 0, 0.1685], ["Pt", "4j", 0.5, 0, 0.3348]], "relaxed_in": "r²SCAN", "starting_structure": "a calculated one from the Alexandria database"}, "ground_state": {"method": "r²SCAN", "program": "our DFT code", "energy_above_hull_meV_per_atom": 41, "magnetic_order": "ferromagnetic"}, "notes_on_the_results": {"notes": ["Within 1.5 eV of the Fermi level the density of states, per eV and atom and averaged over about 0.1 eV, is highest (1.62) at the lower end of that range. Within 1.5 eV of the Fermi level it is lowest (0.50) at +0.40 eV."]}, "run_times": {"this_property": ["Our DFT code, r²SCAN single point with density of states (12 atoms, 10×10×10 k-mesh, 19×19×19 k-mesh for the density of states, spin-polarised): 3.7 min on 16 vCPUs (AMD EPYC)."]}}